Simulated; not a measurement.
{"formula": "Ba2MgPtO6", "space_group": "Fm-3m", "property": "orbital make-up of the electronic states", "method": {"name": "r²SCAN, with Löwdin's projections of the states", "program": "our DFT code", "known_error": "In our tests on 61 crystals, our DFT code and VASP agreed within 0.05 eV on a centre and 1 point on a share nine times in ten, but another choice of orbitals often changes a share by 10 to 60% of itself, and typically moves a centre by 0.1 eV, or by 0.3 for an early metal's d and 0.7 for a metal's p."}, "notes": ["Our DFT code projects the states on free atoms' orbitals, made orthogonal by Löwdin's method, and our own script averages over energy, so counts and shares are approximate.", "A shell's centre is the mean energy of the middle 80% of its filled states, over all its element's atoms, and its marks are the means around their 10% and 90% points. Its count includes its share of the bonds, so a formally empty shell has one too.", "What a shell has below the lowest energy that is counted, as in the 2s bands of N, O and F, is left out, so its count can be short.", "Energies are from the Fermi level, and states are counted down to −12 eV, or −17 for Ba 5p. A shell may have gaps between its marks, so its centre is a mean and needn't be a level. Weight in a distant band can pull a mark far out, and the centre too.", "Densities of states are of both spins, and are converged to about 5%, except beside narrow peaks and in dips. Those at the Fermi level are averaged over about 0.1 eV, so beside a steep edge they take in its tail.", "The rest of the states lies in shells that aren't named, such as most elements' outer s, or in no orbital, as between the atoms. Most metals' empty p shells aren't projected on, so their neighbours' counts and shares take in part of that weight.", "The empty d shell of Ba is projected on for the shares, and not for the counts.", "The d shell of Ba is wide enough to take in part of the neighbours' states, so its weight at the Fermi level can be too high.", "These states are calculated without spin–orbit coupling, which would split Ba 5p and Pt 5d.", "The remaining notes are on the crystal's structure and ground state.", "Without a U, r²SCAN can turn an insulating oxide or halide with moments into a metal.", "The magnetic orders were compared without spin–orbit coupling, which is strong on Pt, and can change which is lowest.", "r²SCAN can give a metal moments that are too large, or that the real one lacks, and can choose the wrong order."], "caution": "The crystal's structure or ground state is in some doubt; see the notes after the results.", "values": {"filled_shells": {"Ba 5p": {"electrons_per_atom": 5.9, "centre_eV": -10.66, "lower_mark_eV": -11.0, "upper_mark_eV": -9.2}, "Pt 5d": {"electrons_per_atom": 7.1, "centre_eV": -5.31, "lower_mark_eV": -6.7, "upper_mark_eV": -0.7}, "O 2p": {"electrons_per_atom": 5.1, "centre_eV": -2.5, "lower_mark_eV": -6.0, "upper_mark_eV": -0.7}}, "states_at_the_fermi_level_per_eV_per_atom": 0.29, "mean_states_per_eV_per_atom_in_ranges_from_the_fermi_level": {"−1.5 to 0 eV": 0.77, "−0.3 to 0 eV": 0.3, "0 to 0.3 eV": 0.44, "0 to 1.5 eV": 0.13}, "shares_at_the_fermi_level_percent": {"O 2p": 61, "Pt 5d": 31, "Ba 5d": 4, "the rest": 4}, "states_at_the_fermi_level_per_eV_per_atom_of_its_element": {"Ba 5d": 0.063, "Pt 5d": 0.88, "O 2p": 0.29}}, "structure": {"cell": {"a": 8.09}, "sites": [["Ba", "8c", 0.25, 0.25, 0.25], ["Mg", "4a", 0, 0, 0], ["Pt", "4b", 0.5, 0.5, 0.5], ["O", "24e", 0.2579, 0, 0]], "relaxed_in": "r²SCAN", "starting_structure": "a calculated one from the Alexandria database"}, "ground_state": {"method": "r²SCAN", "program": "our DFT code", "energy_above_hull_meV_per_atom": 0, "magnetic_order": "ferromagnetic"}, "notes_on_the_results": {"notes": ["Within 1.5 eV of the Fermi level the density of states, per eV and atom and averaged over about 0.1 eV, is highest (1.21) at −1.30 eV. It stays above half of that from −2.53 to −0.33 eV, which reaches beyond those 1.5 eV. Within 1.5 eV of the Fermi level it is lowest (0.000) at +1.35 eV.", "The remaining notes are on the crystal's structure and ground state.", "By the formula's charges, its Pt has four 5d electrons, and in an octahedron spin–orbit coupling usually leaves such an ion with no moment (J = 0). So the real crystal may well have no moments on Pt, and no order of them. In our tests K₂OsBr₆ and Ba₂YIrO₆ kept their moments even with the coupling, though both are really non-magnetic (Warzanowski et al., doi:10.1103/PhysRevB.108.125120, 2023; and Hammerath et al., arXiv:1707.06027, 2017)."]}, "run_times": {"this_property": ["Our DFT code, r²SCAN single point with density of states, 2 runs (10 atoms, 8×8×8 k-mesh, 14×14×14 k-mesh for the density of states, spin-polarised): 13 to 22 s each on 16 vCPUs (AMD EPYC).", "Of these, the runs added for the analysis of the shells (methods run: r²SCAN) used 5.9 vCPU-minutes.", "Of these, the runs added for the analysis of the Fermi level (methods run: r²SCAN) used 3.5 vCPU-minutes.", "A calculation may also rest on runs that weren't added for it."]}}